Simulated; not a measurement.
{"formula": "ScCu4Zn2", "space_group": "I4/mmm", "property": "orbital make-up of the electronic states", "method": {"name": "r²SCAN, with Löwdin's projections of the states", "program": "our DFT code", "known_error": "In our tests on 61 crystals, our DFT code and VASP agreed within 0.05 eV on a centre and 1 point on a share nine times in ten, but another choice of orbitals often changes a share by 10 to 60% of itself, and typically moves a centre by 0.1 eV, or by 0.3 for an early metal's d and 0.7 for a metal's p."}, "notes": ["Our DFT code projects the states on free atoms' orbitals, made orthogonal by Löwdin's method, and our own script averages over energy, so counts and shares are approximate.", "A shell's centre is the mean energy of the middle 80% of its filled states, over all its element's atoms, and its marks are the means around their 10% and 90% points. Its count includes its share of the bonds, so a formally empty shell has one too.", "In our tests against measurement (in arXiv:1505.05245 and arXiv:2007.11150), r²SCAN put the d states of Zn and Cd 1.6 to 3.2 eV too high.", "Energies are from the Fermi level, and states are counted down to −12 eV, or −17 for Sc 3d and Zn 3d. A shell may have gaps between its marks, so its centre is a mean and needn't be a level. Weight in a distant band can pull a mark far out, and the centre too.", "Densities of states are of both spins, and are converged to about 5%, except beside narrow peaks and in dips. Those at the Fermi level are averaged over about 0.1 eV, so beside a steep edge they take in its tail.", "The d shell of Sc is wide enough to take in part of the neighbours' states, so its weight in the filled states and at the Fermi level can be too high."], "caution": "Some of these results are doubtful; see the notes after them.", "structure": {"cell": {"a": 6.272, "c": 4.841}, "sites": [["Sc", "2a", 0, 0, 0], ["Cu", "8h", 0.3075, 0.3075, 0], ["Zn", "4d", 0, 0.5, 0.25]], "relaxed_in": "r²SCAN", "starting_structure": "a calculated one from the Alexandria database"}, "values": {"filled_shells": {"Sc 3d": {"electrons_per_atom": 2.0, "centre_eV": -2.11, "lower_mark_eV": -5.4, "upper_mark_eV": -0.2}, "Cu 3d": {"electrons_per_atom": 9.8, "centre_eV": -3.26, "lower_mark_eV": -4.3, "upper_mark_eV": -2.3}, "Zn 3d": {"electrons_per_atom": 10.0, "centre_eV": -7.61, "lower_mark_eV": -8.1, "upper_mark_eV": -7.0}}, "states_at_the_fermi_level_per_eV_per_atom": 0.5, "mean_states_per_eV_per_atom_in_ranges_from_the_fermi_level": {"−1.5 to 0 eV": 0.39, "−0.3 to 0 eV": 0.45, "0 to 0.3 eV": 0.46, "0 to 1.5 eV": 0.37}, "shares_at_the_fermi_level_percent": {"Sc 3d": 36, "Cu 3d": 11, "Zn 3d": 1, "the rest": 53}, "states_at_the_fermi_level_per_eV_per_atom_of_its_element": {"Sc 3d": 1.26, "Cu 3d": 0.097, "Zn 3d": 0.01}}, "ground_state": {"method": "r²SCAN", "program": "our DFT code", "energy_above_hull_meV_per_atom": 31, "magnetic_order": "none"}, "notes_on_the_results": {"notes": ["Within 1.5 eV of the Fermi level the density of states, per eV and atom and averaged over about 0.1 eV, is highest (0.50) at the Fermi level. Within 1.5 eV of the Fermi level it is lowest (0.31) at +1.05 eV.", "The rest of the states lies in shells that aren't named, such as most elements' outer s, or in no orbital, as between the atoms. At the Fermi level it is so large that the named shells are a poor description. Most metals' empty p shells aren't projected on, so their neighbours' counts and shares take in part of that weight.", "The remaining notes are on the crystal's structure and ground state.", "The crystal's relaxation began in space group C2/m with 7 atoms in the primitive cell, and ended within 0.03 Å of the higher symmetry of space group I4/mmm."]}, "run_times": {"this_property": ["Our DFT code, r²SCAN single point with density of states (7 atoms, 9×9×9 k-mesh, 17×17×17 k-mesh for the density of states): 17 s on 16 vCPUs (AMD EPYC)."]}}